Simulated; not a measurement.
{"formula": "Hf2CuIn", "space_group": "I4/mmm", "property": "orbital make-up of the electronic states", "method": {"name": "r²SCAN, with Löwdin's projections of the states", "program": "our DFT code", "known_error": "In our tests on 61 crystals, our DFT code and VASP agreed within 0.05 eV on a centre and 1 point on a share nine times in ten, but another choice of orbitals often changes a share by 10 to 60% of itself, and typically moves a centre by 0.1 eV, or by 0.3 for an early metal's d and 0.7 for a metal's p."}, "notes": ["Our DFT code projects the states on free atoms' orbitals, made orthogonal by Löwdin's method, and our own script averages over energy, so counts and shares are approximate.", "A shell's centre is the mean energy of the middle 80% of its filled states, over all its element's atoms, and its marks are the means around their 10% and 90% points. Its count includes its share of the bonds, so a formally empty shell has one too.", "Energies are from the Fermi level, and states are counted down to −12 eV, or −17 for Hf 5d, In 5s and In 5p. A shell may have gaps between its marks, so its centre is a mean and needn't be a level. Weight in a distant band can pull a mark far out, and the centre too.", "Densities of states are of both spins, and are converged to about 5%, except beside narrow peaks and in dips. Those at the Fermi level are averaged over about 0.1 eV, so beside a steep edge they take in its tail.", "The rest of the states lies in shells that aren't named, such as most elements' outer s, or in no orbital, as between the atoms. Most metals' empty p shells aren't projected on, so their neighbours' counts and shares take in part of that weight.", "These states are calculated without spin–orbit coupling, which would split Hf 5d and In 5p."], "values": {"filled_shells": {"Hf 5d": {"electrons_per_atom": 3.1, "centre_eV": -1.75, "lower_mark_eV": -4.9, "upper_mark_eV": -0.3}, "Cu 3d": {"electrons_per_atom": 9.7, "centre_eV": -3.57, "lower_mark_eV": -4.3, "upper_mark_eV": -2.6}, "In 5s": {"electrons_per_atom": 1.1, "centre_eV": -6.63, "lower_mark_eV": -8.4, "upper_mark_eV": -3.2}, "In 5p": {"electrons_per_atom": 2.6, "centre_eV": -2.99, "lower_mark_eV": -5.8, "upper_mark_eV": -0.9}}, "states_at_the_fermi_level_per_eV_per_atom": 0.54, "mean_states_per_eV_per_atom_in_ranges_from_the_fermi_level": {"−1.5 to 0 eV": 0.72, "−0.3 to 0 eV": 0.78, "0 to 0.3 eV": 0.57, "0 to 1.5 eV": 0.51}, "shares_at_the_fermi_level_percent": {"Hf 5d": 83, "In 5p": 7, "Cu 3d": 4, "In 5s": 1, "the rest": 6}, "states_at_the_fermi_level_per_eV_per_atom_of_its_element": {"Hf 5d": 0.89, "Cu 3d": 0.078, "In 5s": 0.013, "In 5p": 0.14}}, "structure": {"cell": {"a": 4.425, "c": 15.435}, "sites": [["Hf", "4c", 0, 0.5, 0], ["Hf", "4e", 0, 0, 0.145], ["Cu", "4d", 0, 0.5, 0.25], ["In", "4e", 0, 0, 0.3571]], "relaxed_in": "r²SCAN", "starting_structure": "a calculated one from the Alexandria database"}, "ground_state": {"method": "r²SCAN", "program": "our DFT code", "energy_above_hull_meV_per_atom": 61, "magnetic_order": "none"}, "notes_on_the_results": {"notes": ["Within 1.5 eV of the Fermi level the density of states, per eV and atom and averaged over about 0.1 eV, is highest (1.01) at −0.30 eV. Within 1.5 eV of the Fermi level it is lowest (0.34) at +0.85 eV."]}, "run_times": {"this_property": ["Our DFT code, r²SCAN single point with density of states (8 atoms, 8×8×8 k-mesh, 16×16×16 k-mesh for the density of states): 34 s on 16 vCPUs (Intel Xeon)."]}}